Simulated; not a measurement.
{"formula": "C11H8O4", "space_group": "P-1", "property": "orbital make-up of the electronic states", "method": {"name": "r²SCAN+rVV10, with Löwdin's projections of the states", "program": "our DFT code", "known_error": "In our tests on 61 crystals, our DFT code and VASP agreed within 0.05 eV on a centre and 1 point on a share nine times in ten, but another choice of orbitals often changes a share by 10 to 60% of itself, and typically moves a centre by 0.1 eV, or by 0.3 for an early metal's d and 0.7 for a metal's p."}, "notes": ["Our DFT code projects the states on free atoms' orbitals, made orthogonal by Löwdin's method, and our own script averages over energy, so counts and shares are approximate.", "A shell's centre is the mean energy of the middle 80% of its filled states, over all its element's atoms, and its marks are the means around their 10% and 90% points. Its count includes its share of the bonds, so a formally empty shell has one too.", "What a shell has below the lowest energy that is counted, as in the 2s bands of N, O and F, is left out, so its count can be short.", "Energies are from the valence-band top, and states are counted down to −12 eV. A shell may have gaps between its marks, so its centre is a mean and needn't be a level. Weight in a distant band can pull a mark far out, and the centre too.", "The shares of the highest filled and the lowest empty state are means over any states that are degenerate with them. Those within 0.3 eV can differ, since a flatter band nearby can outweigh that state.", "The rest of the states lies in shells that aren't named, such as most elements' outer s, or in no orbital, as between the atoms.", "The remaining notes are on the crystal's structure and ground state.", "In a crystal of molecules, the gap in r²SCAN+rVV10 was typically 35 to 45% narrower than by G₀W₀ in our tests."], "values": {"filled_shells": {"C 2p": {"electrons_per_atom": 2.6, "centre_eV": -5.03, "lower_mark_eV": -9.7, "upper_mark_eV": -1.2}, "H 1s": {"electrons_per_atom": 0.7, "centre_eV": -5.43, "lower_mark_eV": -9.9, "upper_mark_eV": -2.6}, "O 2p": {"electrons_per_atom": 4.4, "centre_eV": -3.86, "lower_mark_eV": -7.9, "upper_mark_eV": -1.0}}, "shares_within_0.3_eV_of_the_valence_band_top_percent": {"C 2p": 72, "O 2p": 27, "the rest": 1}, "shares_within_0.3_eV_of_the_conduction_band_bottom_percent": {"C 2p": 83, "O 2p": 14, "the rest": 2}, "shares_of_the_highest_filled_state_percent": {"C 2p": 71, "O 2p": 28, "the rest": 1}, "shares_of_the_lowest_empty_state_percent": {"C 2p": 85, "O 2p": 13, "the rest": 2}}, "structure": {"cell": {"a": 3.776, "b": 9.553, "c": 12.932, "alpha": 110.91, "beta": 91.16, "gamma": 93.71}, "sites": [["C", "2i", 0.0055, 0.1616, 0.2601], ["C", "2i", 0.0405, 0.7816, 0.5295], ["C", "2i", 0.124, 0.8767, 0.6473], ["C", "2i", 0.2433, 0.4372, 0.6011], ["C", "2i", 0.2945, 0.661, 0.0937], ["C", "2i", 0.313, 0.0678, 0.8639], ["C", "2i", 0.3314, 0.0068, 0.6664], ["C", "2i", 0.3687, 0.7549, 0.202], ["C", "2i", 0.3943, 0.1601, 0.9732], ["C", "2i", 0.4105, 0.7042, 0.0066], ["C", "2i", 0.4294, 0.1074, 0.775], ["H", "2i", 0.0006, 0.481, 0.6397], ["H", "2i", 0.1423, 0.5546, 0.0766], ["H", "2i", 0.2714, 0.7268, 0.271], ["H", "2i", 0.2983, 0.1276, 0.0402], ["H", "2i", 0.3482, 0.6315, 0.9212], ["H", "2i", 0.364, 0.3722, 0.6446], ["H", "2i", 0.4263, 0.5289, 0.5997], ["H", "2i", 0.4211, 0.0347, 0.5965], ["O", "2i", 0.1122, 0.9374, 0.845], ["O", "2i", 0.1555, 0.8157, 0.4536], ["O", "2i", 0.1665, 0.343, 0.4863], ["O", "2i", 0.2057, 0.2662, 0.2616]], "relaxed_in": "r²SCAN+rVV10", "starting_structure": "a measured one from the Crystallography Open Database"}, "ground_state": {"method": "r²SCAN+rVV10", "program": "our DFT code", "energy_above_hull_meV_per_atom": 243, "magnetic_order": "none"}, "notes_on_the_results": {"notes": ["The remaining notes are on the crystal's structure and ground state.", "Its volume ends 6% smaller than in the measured structure from which it began. The calculation leaves out thermal and zero-point expansion."]}, "run_times": {"this_property": ["Our DFT code, r²SCAN+rVV10 single point with density of states (46 atoms, 63 k-points, 525-point k-mesh for the density of states): 1.7 min on 16 vCPUs (AMD EPYC)."]}}